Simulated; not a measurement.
{"formula": "Zn2GeO4", "space_group": "R-3", "property": "the gap, split-off energies, and Rashba and valley splittings of an insulator", "method": {"name": "a study of the band edges with spin–orbit coupling, starting from the crystal as relaxed in r²SCAN", "program": "dft", "settings": {"functional": "r2SCAN"}, "run_in": "r²SCAN with spin–orbit coupling", "as_run": ["The DFT code calculated the crystal again in r²SCAN with spin–orbit coupling, self-consistently and with no atom moved."], "in_general": "The DFT code finds the band edges self-consistently with spin–orbit coupling, on the ground state's structure. A Rashba or other linear coefficient is half the slope at which the spins' branches part, from where time reversal joins them. In r²SCAN, split-off energies lie typically 5% under the measurements in Carrier and Wei (arXiv:cond-mat/0403409). One giant Rashba splitting matches Sakano's photoemission (arXiv:1205.3005). The gaps are too narrow. The DFT code gives the levels and spins. Our own scripts take their differences and slopes, and take the crystal field out of a split-off energy by Hopfield's model."}, "notes": ["The DFT code calculated the crystal again in r²SCAN with spin–orbit coupling, self-consistently and with no atom moved.", "The crystal has an inversion, which with time reversal keeps every level twofold, so no band's spins are split."], "structure": {"cell": {"a": 14.249, "c": 9.516}, "sites": [["Zn", "18f", 0.0215, 0.2117, 0.0843], ["Zn", "18f", 0.0243, 0.2152, 0.4172], ["Ge", "18f", 0.0196, 0.2143, 0.7498], ["O", "18f", 0.0027, 0.3279, 0.7485], ["O", "18f", 0.0842, 0.2088, 0.9037], ["O", "18f", 0.0877, 0.2106, 0.5976], ["O", "18f", 0.1015, 0.2142, 0.2501]], "relaxed_in": "r²SCAN", "starting_structure": "a measured one from the Crystallography Open Database"}, "values": {"band_gap_with_spin–orbit_coupling_in_r²SCAN_in_eV": 2.73, "split-off_energy_of_the_valence_edge_in_r²SCAN_in_eV": null, "spin_splitting_at_the_valence_edge_in_r²SCAN_in_meV": 0, "linear_coefficient_of_the_valence_edge's_spin_splitting_in_r²SCAN_in_eV_Å": 0, "share_of_Rashba's_pattern_in_the_valence_edge's_spins_in_r²SCAN_in_%": 0, "share_of_the_valence_edge's_spins_on_one_axis_in_r²SCAN_in_%": null, "overall_share_of_the_valence_edge's_spins_on_one_axis_in_r²SCAN_in_%": null, "split-off_energy_of_the_conduction_edge_in_r²SCAN_in_eV": null, "spin_splitting_at_the_conduction_edge_in_r²SCAN_in_meV": 0, "linear_coefficient_of_the_conduction_edge's_spin_splitting_in_r²SCAN_in_eV_Å": 0, "share_of_Rashba's_pattern_in_the_conduction_edge's_spins_in_r²SCAN_in_%": 0, "share_of_the_conduction_edge's_spins_on_one_axis_in_r²SCAN_in_%": null, "overall_share_of_the_conduction_edge's_spins_on_one_axis_in_r²SCAN_in_%": null, "valley_splitting_of_the_valence_edge_in_r²SCAN_in_meV": 0}, "notes_on_the_results": {"notes": ["Band gap with the coupling: 2.73 eV, direct, at Γ, against 2.73 eV without it.", "Without the coupling, neither edge is a threefold level that lies clear of the other bands, so no split-off energy is given."]}, "run_times": {"this_calculation": ["r²SCAN+SOC single point with band energies (42 atoms, 3×3×3 k-mesh, with a search for the band edges over many further k-points): 22 s on 16 vCPUs (AMD EPYC)."]}}